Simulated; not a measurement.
{"formula": "YAg2Sb2", "space_group": "Cmcm", "property": "orbital make-up of the electronic states", "method": {"name": "r²SCAN, with Löwdin's projections of the states", "program": "our DFT code", "known_error": "In our tests on 61 crystals, our DFT code and VASP agreed within 0.05 eV on a centre and 1 point on a share nine times in ten, but another choice of orbitals often changes a share by 10 to 60% of itself, and typically moves a centre by 0.1 eV, or by 0.3 for an early metal's d and 0.7 for a metal's p."}, "notes": ["Our DFT code projects the states on free atoms' orbitals, made orthogonal by Löwdin's method, and our own script averages over energy, so counts and shares are approximate.", "A shell's centre is the mean energy of the middle 80% of its filled states, over all its element's atoms, and its marks are the means around their 10% and 90% points. Its count includes its share of the bonds, so a formally empty shell has one too.", "Energies are from the Fermi level, and states are counted down to −12 eV, or −17 for Y 4d, Sb 5s and Sb 5p. A shell may have gaps between its marks, so its centre is a mean and needn't be a level. Weight in a distant band can pull a mark far out, and the centre too.", "Densities of states are of both spins, and are converged to about 5%, except beside narrow peaks and in dips. Those at the Fermi level are averaged over about 0.1 eV, so beside a steep edge they take in its tail.", "The rest of the states lies in shells that aren't named, such as most elements' outer s, or in no orbital, as between the atoms. Most metals' empty p shells aren't projected on, so their neighbours' counts and shares take in part of that weight.", "The d shell of Y is wide enough to take in part of the neighbours' states, so its weight in the filled states and at the Fermi level can be too high.", "These states are calculated without spin–orbit coupling, which would split Sb 5p."], "structure": {"cell": {"a": 4.313, "b": 24.993, "c": 4.292}, "sites": [["Y", "4c", 0, 0.1522, 0.25], ["Ag", "4c", 0, 0.5383, 0.25], ["Ag", "4c", 0, 0.9608, 0.25], ["Sb", "4c", 0, 0.3848, 0.25], ["Sb", "4c", 0, 0.7502, 0.25]], "relaxed_in": "r²SCAN", "starting_structure": "a calculated one from the Alexandria database"}, "values": {"filled_shells": {"Y 4d": {"electrons_per_atom": 2.2, "centre_eV": -2.66, "lower_mark_eV": null, "upper_mark_eV": -0.6}, "Ag 4d": {"electrons_per_atom": 9.9, "centre_eV": -4.82, "lower_mark_eV": -5.9, "upper_mark_eV": -3.6}, "Sb 5s": {"electrons_per_atom": 1.6, "centre_eV": -9.49, "lower_mark_eV": -11.3, "upper_mark_eV": -4.6}, "Sb 5p": {"electrons_per_atom": 3.6, "centre_eV": -2.97, "lower_mark_eV": -6.1, "upper_mark_eV": -0.8}}, "states_at_the_fermi_level_per_eV_per_atom": 0.28, "mean_states_per_eV_per_atom_in_ranges_from_the_fermi_level": {"−1.5 to 0 eV": 0.42, "−0.3 to 0 eV": 0.31, "0 to 0.3 eV": 0.27, "0 to 1.5 eV": 0.25}, "shares_at_the_fermi_level_percent": {"Sb 5p": 43, "Y 4d": 23, "Ag 4d": 6, "Sb 5s": 4, "the rest": 24}, "states_at_the_fermi_level_per_eV_per_atom_of_its_element": {"Y 4d": 0.33, "Ag 4d": 0.039, "Sb 5s": 0.028, "Sb 5p": 0.3}}, "ground_state": {"method": "r²SCAN", "program": "our DFT code", "energy_above_hull_meV_per_atom": 25, "magnetic_order": "none"}, "notes_on_the_results": {"notes": ["Part of Y 4d lies far down, among the s bands, which pull its lower mark down to −8.2 eV, so that isn't given as a value.", "Within 1.5 eV of the Fermi level the density of states, per eV and atom and averaged over about 0.1 eV, is highest (0.64) at −1.20 eV. Within 1.5 eV of the Fermi level it is lowest (0.20) at +0.55 eV."]}, "run_times": {"this_property": ["Our DFT code, r²SCAN single point with density of states (10 atoms, 8×8×8 k-mesh, 3,840-point k-mesh for the density of states): 60 s on 16 vCPUs (AMD EPYC)."]}}